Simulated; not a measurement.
{"formula": "Rb4CaCe3S8", "space_group": "R-3m", "property": "relaxed structure and formation energy", "method": {"name": "r²SCAN+rVV10", "program": "dft", "known_error": "On compounds with a large volume per atom in our tests, it missed measured formation enthalpies by 0.06 eV per atom and volumes by 1.7% on average. Its competing phases and elements may have used any of our builds. Put on one zero, their energies agreed within 0.13 meV per atom in nine of ten, but about one magnetic run in fifty ended in another state."}, "notes": ["A learned potential took the relaxation's first steps, and DFT finished it. No distortion of lower symmetry was looked for, except any that an order of spins or orbitals brings, so the crystal may be unstable against one.", "The hull is built from a list of measured and predicted phases of these elements, in the same method. Most of those were relaxed by a learned potential and then loosely by DFT, which in a few left the potential's cell as it was.", "The states at the Fermi level are averaged over about 0.1 eV.", "A label such as Rb1 counts that element's sites, in the structure's order.", "The formation energy is relative to bcc Rb, fcc Ca, fcc Ce and orthorhombic S₈.", "Our list of phases has no other structure of this formula, so none was compared.", "r²SCAN leaves the 4f electron of trivalent Ce at the Fermi level, which can make an insulator a metal. A partly filled 4f shell has several states in r²SCAN, and a calculation can end in one that is up to 0.1 eV per atom above the lowest.", "r²SCAN+rVV10 can give a metal moments that are too large, or that the real one lacks, and can choose the wrong order.", "The moment on Ce is the spin alone, without the orbital moment, which opposes the spin and is usually larger."], "caution": "Some of these results are doubtful; see the notes after them.", "values": {"formation_energy_eV_per_atom": -2.073, "energy_above_hull_meV_per_atom": 0, "cohesive_energy_eV_per_atom": 4.77, "band_gap_eV": 0.0, "states_at_fermi_level_per_eV_per_atom": 0.88, "unenhanced_sommerfeld_coefficient_mJ_per_K2_per_mol_of_atoms": 2.09, "density_g_per_cm3": 3.83, "volume_Å3_per_atom": 28.71, "magnetic_order": "ferromagnetic", "kind_of_order_is_decided_in_this_method": false, "net_moment_μB_per_formula_unit": 2.0, "dimensions_of_bonding": 3, "is_polar": false, "nearest_neighbours_Å": {"Ce–S": 2.82, "Ca–S": 2.87, "Rb–S": 3.31}, "neighbours": {"Rb1": "6 S at 3.31 Å [RbS₆ octahedron, angles 77 to 103°]", "Rb2": "6 S (2 at 3.33 and 4 at 3.36 Å) [RbS₆ octahedron, angles 77 to 103°]", "Ca": "6 S at 2.87 Å [CaS₆ octahedron, angles 84 to 96°]", "Ce": "6 S (4 at 2.82 and 2 at 2.84 Å) [CeS₆ octahedron, angles 85 to 95°]", "S1": "3 Ce at 2.84 Å and 3 Rb at 3.33 Å", "S2": "2 Ce at 2.82 Å, 1 Ca at 2.87 Å and 3 Rb (1 at 3.31 and 2 at 3.36 Å)"}, "lowest_mixture_of_other_formulas": [{"formula": "Rb3CaCe2S6", "space_group": "C2/m", "share_of_atoms": 0.75, "formation_energy_eV_per_atom": -2.051, "structure_is_from": "Alexandria"}, {"formula": "RbCeS2", "space_group": "R-3m", "share_of_atoms": 0.25, "formation_energy_eV_per_atom": -2.128, "structure_is_from": "the Materials Project"}], "energy_above_that_mixture_meV_per_atom": -2}, "structure": {"cell": {"a": 8.363, "c": 22.752}, "sites": [["Rb", "3a", 0, 0, 0], ["Rb", "9e", 0.5, 0, 0], ["Ca", "3b", 0, 0, 0.5], ["Ce", "9d", 0.5, 0, 0.5], ["S", "6c", 0, 0, 0.2328], ["S", "18h", 0.1635, 0.8365, 0.1014]], "relaxed_in": "r²SCAN+rVV10", "before_relaxation": {"source": "a calculated one from the Alexandria database", "space_group": "R-3m", "cell": {"a": 8.437, "c": 22.947}, "sites": [["Rb", "3a", 0, 0, 0], ["Rb", "9e", 0.5, 0, 0], ["Ca", "3b", 0, 0, 0.5], ["Ce", "9d", 0.5, 0, 0.5], ["S", "6c", 0, 0, 0.2318], ["S", "18h", 0.1628, 0.8372, 0.1023]]}}, "notes_on_the_results": {"notes": ["Through its 6 S, Ca shares edges with 6 Ce. Through its 6 S, Ce shares edges with 2 Ca and 4 Ce. That count leaves out Rb.", "The relaxed crystal is itself among the listed phases, one from Alexandria.", "The magnetic order is undecided, since the lowest states are too close to rank with confidence.", "Any gap is under 0.05 eV. Its Fermi level lies less than 0.1 eV above a gap of about 1.3 eV, with 2 electrons between them for every 16 atoms, and less than 0.1 eV below a gap of about 0.8 eV, with 1 hole between them for every 16 atoms."]}, "run_times": {"relaxation_and_ground_state": ["The learned potential PET-MAD, first guess at the structure, which DFT may not use (16 atoms): 11 s on 4 vCPUs (AMD EPYC).", "r²SCAN+rVV10 single point, 2 runs (16 atoms): 10 s (100 k-points, light settings) and 13 s (25 k-points, spin-polarised) on 4 vCPUs (AMD EPYC).", "r²SCAN+rVV10 single point, 8 runs (spin-polarised): from 6 s (16 atoms, 100 k-points, light settings) to 52 s (16 atoms, 448 k-points) on 16 vCPUs, summing to 3.3 min.", "r²SCAN+rVV10 relaxation (16 atoms, 108 k-points, spin-polarised, 5 steps): 22 s on 16 vCPUs (Intel Xeon).", "r²SCAN+rVV10 single point (32 atoms, 64 k-points, spin-polarised, light settings): 3.9 min on 16 vCPUs (Intel Xeon).", "r²SCAN+rVV10 single point with band energies, 2 runs (16 atoms, 8×8×8 k-mesh, spin-polarised): 40 s (bands at 24 k-points) and 64 s (bands at 65 k-points) on 16 vCPUs (Intel Xeon).", "Together these used 2.5 vCPU-hours."]}}